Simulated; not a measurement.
{"material": "amorphous In₆Ge₅Se₈₉", "nominal_atomic_percent": {"Ge": 5.0, "In": 6.0, "Se": 89.0}, "how_its_cells_were_made": "A learned potential (a NEP) cooled 6 melts of about 100 atoms (starting temperature 1200 K) at 0.7 K/ps, under 0.3 GPa, and another, PET-MAD, annealed them. VASP, in r²SCAN+rVV10 without spin, then relaxed each glass's atoms and volume at 0 K. The melts were cooled under a load, which was chosen to bring six trial glasses near their measured densities. So fast a quench leaves more disorder than a real glass has, and the composition may really crystallise or unmix.", "cell": "Number 6 of 6. One cell's values scatter about the glass's.", "atoms_in_the_cell": {"Ge": 5, "In": 6, "Se": 89}, "structure": {"method": "A learned potential's quench, last relaxed in r²SCAN+rVV10 by our DFT code.", "cubic_cell_side_angstrom": 14.501, "positions_angstrom": {"Ge": [[6.47, 0.42, 0.02], [5.15, 6.39, 7.16], [1.21, 3.14, 5.59], [1.86, 11.0, 11.2], [1.4, 3.56, 2.14]], "In": [[7.01, 2.71, 6.71], [4.4, 3.33, 13.18], [7.83, 2.29, 11.85], [8.47, 0.95, 3.34], [6.81, 5.25, 9.92], [4.21, 11.99, 13.99]], "Se": [[1.18, 5.57, 11.21], [13.57, 0.08, 9.43], [13.28, 14.43, 13.06], [13.84, 7.35, 8.46], [1.62, 8.7, 5.35], [2.99, 8.83, 10.95], [7.33, 5.39, 7.22], [10.1, 2.61, 2.18], [7.62, 10.85, 4.1], [10.29, 9.42, 8.46], [4.16, 14.41, 0.34], [0.93, 11.99, 7.56], [8.99, 3.52, 13.82], [5.3, 8.59, 6.15], [6.65, 2.93, 4.05], [12.34, 8.0, 3.44], [2.43, 1.59, 13.01], [1.14, 2.36, 11.1], [6.44, 2.77, 0.35], [10.96, 14.12, 12.82], [13.12, 5.97, 6.71], [10.29, 6.24, 1.02], [12.93, 9.44, 11.77], [6.81, 6.61, 3.86], [11.97, 13.34, 8.38], [11.79, 9.74, 1.94], [4.79, 8.87, 12.74], [10.03, 6.67, 11.76], [8.11, 4.7, 3.37], [4.77, 13.33, 3.72], [13.66, 10.12, 0.66], [6.35, 12.52, 5.27], [13.2, 11.74, 6.94], [1.89, 13.7, 6.22], [1.41, 1.23, 2.71], [10.61, 13.11, 2.72], [12.44, 6.21, 1.9], [9.35, 0.49, 5.75], [1.71, 11.51, 13.48], [5.53, 3.08, 10.85], [11.68, 2.68, 3.96], [10.21, 8.25, 6.43], [12.91, 2.85, 0.92], [7.7, 6.86, 11.82], [3.19, 14.12, 11.16], [7.46, 13.67, 1.76], [2.81, 7.78, 3.63], [8.91, 2.01, 8.39], [0.17, 12.06, 1.71], [3.38, 5.41, 14.39], [8.1, 9.44, 9.37], [2.89, 1.84, 4.47], [7.42, 14.29, 12.45], [6.96, 10.96, 8.02], [5.96, 14.38, 9.1], [10.46, 7.85, 13.77], [0.4, 4.7, 3.98], [3.38, 12.11, 9.77], [2.57, 1.28, 9.54], [4.46, 6.4, 9.36], [1.67, 7.53, 12.44], [13.48, 0.54, 0.83], [13.53, 6.03, 10.38], [13.93, 11.91, 3.92], [12.4, 13.74, 4.03], [5.69, 6.85, 1.76], [9.13, 3.72, 10.01], [11.23, 4.11, 12.96], [14.25, 10.6, 10.18], [13.44, 2.29, 8.45], [0.29, 4.07, 0.12], [4.85, 10.42, 1.81], [10.78, 6.03, 6.95], [10.6, 11.94, 13.62], [13.79, 1.86, 6.19], [10.32, 2.66, 5.87], [2.63, 12.51, 4.29], [9.75, 11.62, 4.47], [7.85, 13.1, 8.62], [3.68, 4.2, 1.92], [5.18, 0.87, 7.1], [3.81, 5.02, 5.75], [2.24, 4.27, 7.4], [2.81, 9.27, 1.77], [5.91, 10.89, 12.41], [6.44, 8.79, 0.75], [11.79, 2.61, 11.42], [10.87, 10.57, 11.73], [3.36, 9.57, 6.88]]}}, "density": {"method": "The volume that VASP's r²SCAN+rVV10 gave after the learned potential's quench.", "known_error": "It was about 4% under the measured density in 32 chalcogenide glasses and films.", "g_per_cm3": 4.4}, "thermal_conductivity": {"method": "Calculated by the harmonic theory of Allen and Feldman, in r²SCAN+rVV10 without spin, by our plane-wave PAW DFT code. That relaxed the cell's atoms again at its volume, to 0.003 eV/Å, and found its force constants by perturbation theory, at 300 eV and Γ. They were interpolated to 4×4×4 wavevectors, with the long-ranged forces of the Born charges. A mode's diffusivity sums its couplings to the others by the heat flux, and we gave that sum's delta function a Gaussian's standard deviation of 0.36 meV, which is four spacings of the lower half of the modes. The modes have Bose–Einstein statistics, and the structure is frozen at every temperature. Anharmonicity, the long free paths of sound waves, any electrons' heat and a film's interfaces are left out.", "known_error": "It usually reads low, and it failed its check on changes. For about 35 chalcogenide glasses and films at room temperature, it gave a median of about 0.75 of the measured value, and 0.6 to 1.15 for eight in ten. Most bulk selenides read about 0.7, as did Ge₂Sb₂Te₅, the best-measured film, while one laboratory's films and two Te-rich glasses mostly read high. It followed the changes among bulk Ge–Ga–Se glasses, but among like tellurides it did worse than assuming none. Other temperatures are unchecked, and many such glasses soften or crystallise below 600 K.", "at_300_k_w_per_m_k": 0.131, "along_x_y_and_z_at_300_k_w_per_m_k": [0.123, 0.133, 0.137], "by_temperature_w_per_m_k": {"100 K": 0.121, "150 K": 0.126, "200 K": 0.129, "250 K": 0.13, "300 K": 0.131, "400 K": 0.132, "500 K": 0.132, "600 K": 0.132}}, "dielectric_response": {"method": "Perturbation theory in r²SCAN+rVV10 by our DFT code, on one shifted k-point, with the ions' part from the harmonic modes at Γ. One soft mode can dominate that part in a cell.", "known_error": "These weren't checked against measurements, and defect levels in a quenched cell's gap can inflate them. In 99 chalcogenide cells the electronic constant was a median 6% above that of a method in VASP, and the static one 9%. In this cell, the program warned that the k-points may be too few for this response.", "electronic_dielectric_constant": 8.09, "static_dielectric_constant": 11.6, "mean_born_charges_e": {"Ge": 2.54, "In": 2.74, "Se": -0.33}}, "run_times": ["r²SCAN+rVV10 relaxation, perturbation theory with a field and Allen–Feldman sums in our DFT code (100 atoms): 1,227 s on 16 vCPUs (AMD EPYC)."]}